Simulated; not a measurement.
{"formula": "Pt2Ga2Bi", "space_group": "I4/mmm", "property": "Bader charges", "method": {"name": "r²SCAN, with Bader's analysis of the density", "program": "our DFT code", "known_error": "In our tests on over 100 crystals, our DFT code's and VASP's mean charges of an element differed by 0.01 e in the median, and by about 0.3 e at most, in perchlorates, where our DFT code's match a calculation with all the electrons."}, "notes": ["A Bader charge is not an oxidation state: in a salt it's usually smaller, and in an alloy it also counts how the atoms share the space.", "Our own script averages the atoms' charges, and gives any maximum of the density on a bond between two like atoms of a non-metal or metalloid to those atoms.", "Electrons between the atoms, as in an electride, count as an atom's unless the density has a maximum there.", "The values leave out spin–orbit coupling."], "structure": {"cell": {"a": 3.896, "c": 12.275}, "sites": [["Pt", "4e", 0, 0, 0.3824], ["Ga", "4d", 0, 0.5, 0.25], ["Bi", "2a", 0, 0, 0]], "relaxed_in": "r²SCAN", "starting_structure": "a calculated one from the Alexandria database"}, "values": {"mean_charges_e": {"Pt": -1.05, "Ga": 0.75, "Bi": 0.6}, "mean_basin_volumes_Å3": {"Pt": 22.3, "Ga": 12.6, "Bi": 23.4}}, "ground_state": {"method": "r²SCAN", "program": "our DFT code", "energy_above_hull_meV_per_atom": 114, "magnetic_order": "none"}, "run_times": {"this_property": ["Our DFT code, r²SCAN single point with Bader charges (5 atoms, 972 k-points): 15 s on 4 vCPUs (Intel Xeon)."]}}